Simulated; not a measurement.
{"formula": "CdO", "space_group": "Pm-3n", "property": "electric field gradients and quadrupole couplings", "method": {"name": "r²SCAN", "program": "dft", "known_error": "In our tests on 74 crystals, 83 quadrupole couplings of various elements lay typically 10% from the measured ones, and within 25% four times in five, though small ones can be far off."}, "notes": ["The gradients are for atoms at rest. Vzz is the tensor's principal value of largest size. A coupling is the size of eQVzz/h, for the isotope's tabulated quadrupole moment Q (Stone, IAEA, INDC(NDS)-0833, 2021).", "The remaining notes are on the crystal's structure and ground state.", "The gap of an oxide of Zn, Cd, In or tetravalent Sn in r²SCAN is often half the real one."], "structure": {"cell": {"a": 6.216}, "sites": [["Cd", "6c", 0.25, 0, 0.5], ["O", "6d", 0.25, 0.5, 0]], "relaxed_in": "r²SCAN", "starting_structure": "a calculated one from the Open Quantum Materials Database"}, "values": {"sites": {"Cd": {"Vzz_1e21_V_per_m2": -9.84, "asymmetry": 0.0}, "O": {"Vzz_1e21_V_per_m2": 2.29, "asymmetry": 0.0, "Vzz_axis": "along ⟨100⟩", "isotope": "17O", "quadrupole_coupling_size_MHz": 1.42, "highest_NQR_line_MHz": 0.425}}}, "ground_state": {"method": "r²SCAN", "program": "dft", "energy_above_hull_meV_per_atom": 167, "magnetic_order": "none"}, "notes_on_the_results": {"notes": ["Among the atoms of O, Vzz lies along 3 different directions.", "By Löwdin's projections, O's p orbital along the axis of Vzz holds 1.73 electrons, and the two across it 1.81 each on average. These counts move charge from anions to cations, so they compare only between sites with like neighbours, and to about 0.03 electron. In our tests an imbalance of under 0.2 electron followed the gradient poorly.", "The remaining notes are on the crystal's structure and ground state.", "The crystal lies 167 meV per atom above another structure of this formula, a measured one (COD 9006671) in space group Fm-3m."]}, "run_times": {"this_property": ["r²SCAN single point with electric field gradients (12 atoms, 256 k-points): 8 s on 4 vCPUs (Intel Xeon).", "r²SCAN single point (12 atoms, 256 k-points): 13 s on 4 vCPUs (Intel Xeon).", "Together these used 84 vCPU-seconds."]}}